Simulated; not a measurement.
{"formula": "C10H8N8", "space_group": "P-1", "property": "refractive index and optical absorption", "method": {"name": "r²SCAN+rVV10 by independent particles, moved to HSE06's gap, without excitons, local fields, phonons or spin–orbit coupling", "program": "dft", "known_error": "In our tests on three crystals of molecules or rare-gas atoms the refractive index was 6 to 9% too high, partly because their relaxed cells are denser than the measured ones."}, "notes": ["Local fields, which are strong in a molecule or a molecular ion, would lower the index most along its bonds, and can halve the birefringence.", "The onsets rest on HSE06's gap, which is too narrow in such crystals, and leave out excitons, which lower a real edge and so take back much of that error, or reverse it. In our two tests, that gap lay 0.3 and 0.4 eV above the measured edge of absorption.", "Coordinates of k are in the reciprocal axes of the conventional cell.", "The remaining notes are on the crystal's structure and ground state.", "In a crystal of molecules, the gap in r²SCAN+rVV10 was typically 35 to 45% narrower than by G₀W₀ in our tests."], "values": {"refractive_index_at_long_wavelengths": 1.93, "electronic_permittivity": 3.73, "refractive_index_at_589_nm": 2.02, "refractive_index_at_589_nm_by_polarisation": {"at 9° from b": 1.57, "at 11° from a": 2.05, "nearly perpendicular to the ab plane": 2.37}, "birefringence_at_long_wavelengths": 0.662, "birefringence_at_589_nm": 0.804, "abbe_number": 12, "onset_of_direct_absorption_at_1_per_μm_eV": 3.7, "onset_above_band_gap_eV": 0.05, "onset_of_direct_absorption_at_10_per_μm_eV": 3.77, "direct_absorption_at_589_nm_per_μm": 0, "efficiency_of_an_ideal_solar_cell_0.5_μm_thick_by_direct_absorption_percent": 0.6}, "structure": {"cell": {"a": 6.16, "b": 6.502, "c": 12.774, "alpha": 83.64, "beta": 80.08, "gamma": 72.21}, "sites": [["C", "2i", 0.0112, 0.2429, 0.4998], ["C", "2i", 0.0689, 0.2304, 0.9648], ["C", "2i", 0.1246, 0.1926, 0.5897], ["C", "2i", 0.1423, 0.2243, 0.3939], ["C", "2i", 0.2221, 0.7167, 0.3033], ["C", "2i", 0.2378, 0.2361, 0.1085], ["C", "2i", 0.2394, 0.2211, 0.2225], ["C", "2i", 0.2639, 0.2536, 0.8973], ["C", "2i", 0.3343, 0.6747, 0.3924], ["C", "2i", 0.4323, 0.2644, 0.0405], ["H", "2i", 0.078, 0.7822, 0.0677], ["H", "2i", 0.195, 0.7806, 0.7687], ["H", "2i", 0.2687, 0.7144, 0.6416], ["H", "2i", 0.2711, 0.258, 0.8118], ["H", "2i", 0.3109, 0.1283, 0.5811], ["H", "2i", 0.3184, 0.6969, 0.2235], ["H", "2i", 0.423, 0.7189, 0.9268], ["H", "2i", 0.5207, 0.6229, 0.3845], ["N", "2i", 0.008, 0.2152, 0.6876], ["N", "2i", 0.0541, 0.2498, 0.3006], ["N", "2i", 0.0541, 0.2207, 0.0705], ["N", "2i", 0.1758, 0.6886, 0.7135], ["N", "2i", 0.2193, 0.6923, 0.4907], ["N", "2i", 0.3708, 0.18, 0.3725], ["N", "2i", 0.4307, 0.1769, 0.2664], ["N", "2i", 0.4457, 0.2721, 0.9355]], "relaxed_in": "r²SCAN+rVV10", "starting_structure": "a measured one from the Crystallography Open Database"}, "ground_state": {"method": "r²SCAN+rVV10", "program": "dft", "energy_above_hull_meV_per_atom": 288, "magnetic_order": "none"}, "notes_on_the_results": {"notes": ["Every transition is moved up by 0.84 eV, which makes the least direct gap 3.66 eV, as in HSE06. That is also its band gap, to within 0.02 eV.", "The transition across r²SCAN+rVV10's least direct gap, at the zone-boundary point k = (0.5, 0.5, 0.5), is forbidden or nearly so: its Kane energy 2|p|²/m is under 0.01 eV. The first transition at that point whose mean Kane energy is 1 eV or more lies 0.47 eV higher.", "Some polarisation reaches 1 per μm at 3.68 eV, and at 3.81 eV all of them do, a spread of 0.13 eV. The first polarisation lies at 24° from c and the last at 22° from b, 86° apart.", "Up to 11 eV, the mean ε₂, smoothed by 0.1 eV, has 5 peaks, of which the lowest in energy and the most prominent are 8.2 at 4.1 eV, 3.3 at 4.9 eV, 1.9 at 6.2 eV and 3.5 at 7.0 eV.", "The remaining notes are on the crystal's structure and ground state.", "Its volume ends 6% smaller than in the measured structure from which it began. The calculation leaves out thermal and zero-point expansion."]}, "run_times": {"this_property": ["HSE06 single point with band energies (52 atoms, 24 k-points, bands at 5 k-points): 29 s on 32 vCPUs (Intel Xeon).", "r²SCAN+rVV10 single point with independent-particle optics (52 atoms, 40 k-points, 20-point k-mesh for the optics, 208 bands, k·p interpolation between the k-points): 43 s on 16 vCPUs (AMD EPYC).", "r²SCAN+rVV10 single point with independent-particle optics (52 atoms, 40 k-points, 1 k-point for the optics, 72 empty bands): 32 s on 16 vCPUs (AMD EPYC).", "Together these used 35 vCPU-minutes."]}}